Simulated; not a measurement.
{"formula": "Rb2UNp2S6", "space_group": "C2/m", "property": "a calculation that gave no result", "of": {"calculation": "harmonic phonons", "settings": {"functional": "r2SCAN", "listed": true}}, "method": {"name": "harmonic phonons, for the crystal as relaxed in r²SCAN+rVV10", "program": "dft"}, "notes": ["The remaining notes are on the crystal's structure and ground state.", "A partly filled 5f shell has several states in r²SCAN, and a calculation can end in one that is up to 0.1 eV per atom above the lowest, with another gap and another ranking of the magnetic orders.", "The ground state's moments on uranium and neptunium are the spins alone, without the orbital moments that spin–orbit coupling brings. The real moments on uranium and neptunium, and their order, may be quite different, or they may vanish.", "r²SCAN puts the filled 5f levels of uranium and neptunium too high and the empty ones too low, so the real gap may be much wider than r²SCAN's.", "r²SCAN+rVV10 can choose the wrong magnetic order, or give one to a crystal that really has none."], "caution": "The crystal's structure or ground state is in some doubt; see the notes after the results.", "structure": {"cell": {"a": 7.115, "b": 12.337, "c": 8.063, "beta": 107.23}, "sites": [["Rb", "4g", 0, 0.1687, 0], ["U", "2c", 0, 0, 0.5], ["Np", "4h", 0, 0.3331, 0.5], ["S", "4i", 0.2567, 0, 0.311], ["S", "8j", 0.2255, 0.1643, 0.6901]], "relaxed_in": "r²SCAN+rVV10", "starting_structure": "a calculated one from the Alexandria database"}, "ground_state": {"method": "r²SCAN+rVV10", "program": "dft", "energy_above_hull_meV_per_atom": 25, "magnetic_order": "ferrimagnetic", "kind_of_order_is_decided_in_this_method": false}, "notes_on_the_results": {"notes": ["It was stopped before it finished.", "The remaining notes are on the crystal's structure and ground state.", "The magnetic order is undecided, since most of the net moment is that of U spins, alone or in chains or layers, on which the other spins' couplings largely cancel, and no order was obtained that differs only in that these alternate."]}, "run_times": {"this_calculation": ["r²SCAN+rVV10 single point, 27 runs (11 atoms, 192 k-points, spin-polarised): 14 to 62 min each on 16 vCPUs, summing to 18 h.", "r²SCAN+rVV10 single point, with its SCF unconverged, 82 runs (22 atoms, 96 k-points, spin-polarised): 12 to 78 min each on 16 vCPUs, summing to 60 h.", "PBEsol+U single point (11 atoms, 30 k-points, spin-polarised): 6.1 min on 4 vCPUs (Intel Xeon).", "Together these used 1255 vCPU-hours."]}}